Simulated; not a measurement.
{"formula": "Na5Ce3Te8", "space_group": "R-3m", "property": "altermagnetism and spin splitting", "method": {"name": "r²SCAN+rVV10", "program": "dft", "known_error": "Its classing of a given order agreed with a second analysis for all 137 antiferromagnets in our tests, so it is as sure as the calculated order and structure."}, "notes": ["The values leave out spin–orbit coupling.", "The remaining notes are on the crystal's structure and ground state.", "r²SCAN leaves the 4f electron of trivalent Ce at the Fermi level, which can make an insulator a metal. A partly filled 4f shell has several states in r²SCAN, and a calculation can end in one that is up to 0.1 eV per atom above the lowest.", "r²SCAN+rVV10 can give a metal moments that are too large, or that the real one lacks, and can choose the wrong order."], "caution": "The crystal's structure or ground state is in some doubt; see the notes after the results.", "structure": {"cell": {"a": 9.029, "c": 21.942}, "sites": [["Na", "3a", 0, 0, 0], ["Na", "3b", 0, 0, 0.5], ["Na", "9d", 0.5, 0, 0.5], ["Ce", "9e", 0.5, 0, 0], ["Te", "6c", 0, 0, 0.2525], ["Te", "18h", 0.1622, 0.8378, 0.5878]], "relaxed_in": "r²SCAN+rVV10", "starting_structure": "a calculated one from the Alexandria database"}, "values": {"is_altermagnet": false, "largest_spin_moment_within_a_sphere_μB": 0.66}, "ground_state": {"method": "r²SCAN+rVV10", "program": "dft", "energy_above_hull_meV_per_atom": 41, "magnetic_order": "antiferromagnetic"}, "notes_on_the_results": {"notes": ["In the calculated order, spins are opposed in all of the Ce–Ce pairs at 4.51 Å. The real crystal's pattern can be another.", "It isn't an altermagnet, since a translation takes one spin's atoms to the other's, which makes the two spins' bands the same at every k-point. None of the orders that were searched is one.", "The remaining notes are on the crystal's structure and ground state.", "In its magnetic order, a distortion shifts atoms by up to 0.03 Å, which is averaged out in the structure that is given."]}}